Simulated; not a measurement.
{"material": "amorphous Al₇₁Y₁₈Si₆P₅ oxide", "family": "silicate glasses and oxynitrides", "design": {"base": "Al", "second": "Si", "second_percent": 6, "third": "P", "third_percent": 5, "fourth": "Y", "fourth_percent": 18, "nitrogen": 0}, "nominal_atomic_percent": {"Al": 27.52, "O": 61.24, "P": 1.94, "Si": 2.33, "Y": 6.98}, "method": "One cell of this glass, which learned potentials quenched from the melt and DFT then relaxed. One cell's values scatter about the glass's. Springs kept the hot anions from pairing. So fast a quench leaves more disorder than a real glass has, and the composition may really crystallise or unmix. VASP then calculated the cells in r²SCAN+rVV10 at one k-point, without spin. A cell counts as relaxed if no force is over 0.15 eV/Å. A learned potential proposes how the ions follow a strain or a field, and directions in which it slides are pinned. That can leave one cell's modulus a fifth too high. The moduli are Voigt's averages, an upper bound. Neighbours are counted within 1.32 times the cation's usual distance to its three nearest anions, and their means are over the cations. The mean bond length averages each kind of bond's median. The formation energy is from the elements' crystals and molecules, whose runs had their own cutoff and k-meshes, with no correction. The electrons' responses are plain r²SCAN's. The spectrum is of independent electrons on a finer mesh, with the empty bands raised by HSE06's shift. Tauc's line is fitted where α is 30,000 to 200,000 per cm, and no gap is given where it ends well below the cells' lowest transitions. The index is at 633 nm, from ε∞ in a finite field, with that spectrum's dispersion.", "check_against_measurements": {"summary": "Against measurements on dense films and bulk glasses of oxides and oxynitrides, this method's mean error, and its root-mean-square error in a change, were: density 1% low and 5% (45 cases); Young's modulus 18% low and 21% (29 cases); index 1% high and 3% (34 cases); dielectric constant κ 3% low and 37% (76 cases); Tauc gap 13% low and 23% (31 cases, and 1 with no value). Over amorphous materials of all sorts, they were 1% high and 2% for 50 bond lengths, and 1% high and 13% for 53 coordination numbers. No formation energy or thermal conductivity was compared.", "properties": {"density": {"bar": "met", "least_change_taken_as_resolved": "12%"}, "Young's modulus": {"bar": "missed, with an error in a change of 21% (23% among films), against a bar of 11% and 64% for predicting no change", "least_change_taken_as_resolved": "26%"}, "refractive index": {"bar": "missed, with an error in a change of 4.1% among films, against a bar of 3.5% and 19% for predicting no change", "least_change_taken_as_resolved": "7%"}, "dielectric constant κ": {"bar": "missed, with an error in a change of 37% (45% among films), against a bar of 15% and 90% for predicting no change", "least_change_taken_as_resolved": "57%"}, "Tauc gap": {"bar": "missed, with an error in a change of 23%, against a bar of 9% and 39% for predicting no change", "least_change_taken_as_resolved": "26%"}, "mean bond length": {"bar": "missed, with an error in a change of 2.7% among films, against a bar of 2% and 22% for predicting no change", "least_change_taken_as_resolved": "4%"}, "mean coordination number": {"bar": "missed, with an error in a change of 13% (15% among films), against a bar of 10% and 69% for predicting no change", "least_change_taken_as_resolved": "17%"}}}, "atoms_in_the_cell": {"Al": 27, "O": 60, "P": 2, "Si": 2, "Y": 7}, "density_g_per_cm3": 3.668, "youngs_modulus_gpa": 155.531, "mean_coordination": 4.974, "mean_bond_length_angstrom": 1.928, "formation_energy_ev_per_atom": -3.293, "static_dielectric_constant": 10.942, "refractive_index": 1.74, "tauc_gap_ev": 6.157, "bulk_modulus_gpa": 127.575, "shear_modulus_gpa": 59.967, "electronic_dielectric_constant": 2.977, "hse06_gap_between_levels_at_gamma_ev": 5.588, "failures": [], "structure_from_the_learned_potential": {"cubic_cell_side_angstrom": 10.326, "positions_angstrom": {"Al": [[8.496, 5.065, 1.084], [0.792, 8.878, 3.53], [9.918, 5.377, 8.115], [0.385, 9.941, 6.371], [6.837, 7.211, 0.998], [10.215, 0.053, 9.377], [3.82, 6.23, 3.509], [5.636, 1.085, 5.17], [8.799, 1.782, 5.02], [8.014, 4.804, 5.307], [6.05, 10.115, 10.221], [5.06, 3.999, 6.182], [2.132, 5.028, 5.623], [5.326, 6.789, 6.258], [0.993, 5.765, 2.569], [4.859, 7.151, 9.012], [7.939, 1.027, 7.809], [10.093, 7.125, 10.138], [9.063, 3.406, 3.038], [4.823, 4.978, 0.93], [9.347, 2.768, 10.215], [9.12, 9.907, 1.28], [2.321, 8.078, 1.258], [4.684, 1.678, 8.163], [5.872, 3.674, 3.35], [4.447, 1.847, 1.019], [6.947, 1.031, 2.508]], "O": [[5.756, 2.303, 2.221], [3.089, 2.66, 8.022], [0.532, 2.63, 2.853], [6.403, 0.01, 3.891], [1.618, 9.453, 5.033], [4.754, 0.012, 1.245], [9.227, 7.007, 8.527], [6.214, 5.241, 5.698], [6.565, 5.41, 0.658], [1.593, 0.339, 9.626], [9.521, 9.317, 2.879], [4.31, 7.39, 4.765], [2.809, 1.989, 1.973], [4.054, 5.965, 9.998], [9.867, 8.923, 10.286], [5.371, 1.43, 9.76], [2.002, 4.58, 1.575], [9.543, 0.095, 7.753], [9.557, 1.015, 0.341], [3.949, 0.396, 4.471], [8.292, 2.401, 8.789], [5.952, 8.19, 10.078], [9.111, 4.622, 9.716], [5.284, 2.848, 4.833], [8.396, 3.277, 1.306], [8.532, 4.834, 7.083], [6.212, 6.394, 8.1], [8.302, 1.718, 3.331], [4.792, 4.946, 2.745], [6.573, 8.1, 5.95], [8.564, 6.871, 0.854], [0.924, 7.057, 1.305], [1.646, 9.048, 7.724], [6.425, 7.793, 2.579], [3.731, 10.197, 8.497], [1.634, 1.108, 6.814], [9.74, 5.023, 2.438], [4.188, 3.49, 0.317], [9.244, 3.478, 4.93], [0.693, 5.909, 6.286], [10.169, 0.767, 5.102], [9.699, 8.406, 5.962], [7.367, 10.208, 1.22], [2.049, 9.394, 2.421], [7.491, 1.3, 6.099], [0.87, 2.93, 0.153], [0.83, 3.505, 7.799], [2.287, 5.431, 3.938], [2.057, 3.19, 5.673], [2.76, 8.436, 9.921], [3.712, 5.121, 6.36], [5.002, 0.713, 6.728], [4.228, 7.678, 7.462], [0.569, 7.175, 3.932], [3.598, 7.276, 2.124], [7.076, 10.095, 8.693], [0.938, 5.964, 9.208], [8.682, 6.402, 4.892], [7.442, 4.336, 3.556], [5.556, 3.189, 7.636]], "P": [[1.831, 2.583, 7.116], [2.431, 9.587, 8.961]], "Si": [[10.128, 6.936, 5.367], [1.55, 3.0, 1.637]], "Y": [[7.738, 8.404, 4.156], [2.378, 4.457, 9.56], [1.912, 1.305, 4.127], [7.654, 8.157, 7.824], [7.1, 4.379, 8.632], [4.547, 9.16, 2.994], [3.556, 9.359, 6.288]]}}, "structure_relaxed_by_dft": {"cubic_cell_side_angstrom": 10.321, "positions_angstrom": {"Al": [[8.492, 5.072, 1.087], [0.768, 8.887, 3.555], [9.923, 5.359, 8.105], [0.4, 9.935, 6.379], [6.834, 7.214, 0.992], [10.21, 0.068, 9.371], [3.811, 6.223, 3.514], [5.632, 1.08, 5.162], [8.81, 1.76, 5.007], [8.013, 4.79, 5.311], [6.043, 10.108, 10.212], [5.061, 3.991, 6.184], [2.131, 5.012, 5.625], [5.337, 6.782, 6.264], [0.988, 5.773, 2.571], [4.871, 7.148, 9.006], [7.93, 1.029, 7.803], [10.097, 7.121, 10.123], [9.057, 3.406, 3.035], [4.818, 4.982, 0.934], [9.343, 2.773, 10.212], [9.114, 9.898, 1.276], [2.296, 8.1, 1.271], [4.676, 1.667, 8.158], [5.867, 3.675, 3.347], [4.447, 1.849, 1.014], [6.946, 1.028, 2.501]], "O": [[5.756, 2.304, 2.22], [3.09, 2.647, 8.005], [0.528, 2.635, 2.845], [6.404, 0.013, 3.885], [1.634, 9.421, 5.053], [4.754, 0.017, 1.248], [9.229, 6.992, 8.514], [6.214, 5.235, 5.703], [6.56, 5.413, 0.672], [1.59, 0.364, 9.616], [9.5, 9.304, 2.876], [4.312, 7.372, 4.769], [2.81, 1.993, 1.956], [4.058, 5.975, 10.0], [9.876, 8.924, 10.274], [5.365, 1.428, 9.754], [1.996, 4.591, 1.571], [9.539, 0.104, 7.747], [9.546, 1.018, 0.348], [3.956, 0.396, 4.465], [8.292, 2.4, 8.785], [5.936, 8.192, 10.081], [9.111, 4.623, 9.714], [5.289, 2.847, 4.831], [8.394, 3.285, 1.307], [8.533, 4.812, 7.08], [6.225, 6.399, 8.089], [8.302, 1.714, 3.322], [4.781, 4.942, 2.747], [6.564, 8.111, 5.938], [8.558, 6.878, 0.842], [0.911, 7.063, 1.305], [1.636, 9.052, 7.733], [6.407, 7.779, 2.576], [3.728, 10.195, 8.498], [1.612, 1.107, 6.814], [9.726, 5.034, 2.448], [4.191, 3.494, 0.312], [9.24, 3.461, 4.93], [0.694, 5.898, 6.286], [10.171, 0.729, 5.073], [9.696, 8.403, 5.977], [7.362, 10.197, 1.214], [2.018, 9.418, 2.436], [7.495, 1.287, 6.087], [0.867, 2.936, 0.139], [0.839, 3.509, 7.785], [2.273, 5.432, 3.94], [2.067, 3.177, 5.661], [2.738, 8.462, 9.937], [3.712, 5.11, 6.366], [5.004, 0.709, 6.724], [4.228, 7.665, 7.465], [0.558, 7.178, 3.935], [3.565, 7.28, 2.139], [7.075, 10.087, 8.689], [0.946, 5.957, 9.204], [8.67, 6.395, 4.911], [7.44, 4.327, 3.564], [5.561, 3.181, 7.635]], "P": [[1.831, 2.577, 7.102], [2.424, 9.599, 8.961]], "Si": [[10.119, 6.932, 5.375], [1.547, 3.006, 1.627]], "Y": [[7.726, 8.392, 4.142], [2.394, 4.459, 9.536], [1.926, 1.278, 4.086], [7.681, 8.166, 7.794], [7.099, 4.378, 8.637], [4.553, 9.15, 2.995], [3.567, 9.342, 6.286]]}}, "run_times": ["melt and quench on the learned potential PET-MAD-S 1.6 (with VASP's single points, to correct its pressure), 6 runs (98 to 103 atoms): 6,250 to 6,791 s each on 4 vCPUs (AMD EPYC).", "r²SCAN+rVV10 relaxation in VASP, 6 runs (98 to 103 atoms): 202 to 364 s each on 16 vCPUs (AMD EPYC, Intel Xeon).", "r²SCAN response to a field in VASP, 4 runs (98 to 103 atoms): 672 to 1,595 s each on 16 vCPUs (AMD EPYC, Intel Xeon).", "r²SCAN+rVV10 force constants in VASP, 4 runs (98 to 103 atoms): 550 to 657 s each on 16 vCPUs (AMD EPYC, Intel Xeon).", "r²SCAN+rVV10 elastic constants in VASP, 6 runs (98 to 103 atoms): 742 to 1,019 s each on 16 vCPUs (AMD EPYC, Intel Xeon).", "HSE06 levels in VASP, 4 runs (98 to 103 atoms): 138 to 276 s each on 16 vCPUs (AMD EPYC).", "r²SCAN optical spectrum in VASP, 4 runs (98 to 103 atoms): 459 to 659 s each on 16 vCPUs (AMD EPYC, Intel Xeon)."]}